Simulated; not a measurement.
{"formula": "Y2RuIr3P4", "space_group": "P-4m2", "property": "electric field gradients and quadrupole couplings", "method": {"name": "r²SCAN", "program": "dft", "known_error": "These runs use's own PAW data, which differ from the ground state's."}, "notes": ["The gradients are for atoms at rest. Vzz is the tensor's principal value of largest size. A coupling is the size of eQVzz/h, for the isotope's tabulated quadrupole moment Q (Stone, IAEA, INDC(NDS)-0833, 2021). A site's number counts its element's sites in the structure's order.", "Spin–orbit coupling is left out, which can move the gradients at and beside Ir. In our tests it moved some heavy elements' by next to nothing, and Bi's in Bi₂Se₃ by over half."], "caution": "Some of these results are doubtful; see the notes after them.", "values": {"sites": {"Y": {"Vzz_1e21_V_per_m2": -0.35, "asymmetry": 0.53}, "Ru": {"Vzz_1e21_V_per_m2": -5.4, "asymmetry": 0.0, "isotope": "101Ru", "quadrupole_coupling_size_MHz": 60.1, "highest_NQR_line_MHz": 18.0}, "Ir1": {"Vzz_1e21_V_per_m2": -6.26, "asymmetry": 0.0, "Vzz_axis": "along c", "isotope": "191Ir", "quadrupole_coupling_size_MHz": 124, "highest_NQR_line_MHz": 61.8}, "Ir2": {"Vzz_1e21_V_per_m2": -2.79, "asymmetry": 0.18, "Vzz_axis": "along c (towards a neighbouring P)", "isotope": "191Ir", "quadrupole_coupling_size_MHz": 55.1, "highest_NQR_line_MHz": 27.7}, "P1": {"Vzz_1e21_V_per_m2": -1.86, "asymmetry": 0.0}, "P2": {"Vzz_1e21_V_per_m2": -1.94, "asymmetry": 0.0}, "P3": {"Vzz_1e21_V_per_m2": 2.03, "asymmetry": 0.85}}}, "structure": {"cell": {"a": 4.134, "c": 9.368}, "sites": [["Y", "2g", 0, 0.5, 0.261], ["Ru", "1a", 0, 0, 0], ["Ir", "1b", 0.5, 0.5, 0], ["Ir", "2g", 0, 0.5, 0.6148], ["P", "1c", 0.5, 0.5, 0.5], ["P", "1d", 0, 0, 0.5], ["P", "2g", 0, 0.5, 0.8667]], "relaxed_in": "r²SCAN", "starting_structure": "a calculated one from the Alexandria database"}, "ground_state": {"method": "r²SCAN", "program": "dft", "energy_above_hull_meV_per_atom": 21, "magnetic_order": "none"}, "notes_on_the_results": {"notes": ["By Löwdin's projections in the DFT code, Ir1's d orbitals hold 8.08 electrons, and dxy + dx²−y² − (dxz + dyz)/2 − dz² is −0.21, with z along the axis of Vzz; Ir2's d orbitals hold 8.05 electrons, and dxy + dx²−y² − (dxz + dyz)/2 − dz² is −0.13, with z along the axis of Vzz. These counts move charge from anions to cations, so they compare only between sites with like neighbours, and to about 0.03 electron. A positive imbalance makes Vzz more positive, but uneven p orbitals, which aren't counted, often outweigh it.", "The gradient at Ir1 and Ir2 is less sure than the known error says.", "At Y, Ru, P1, P2 and P3, a coarser mesh of k-points may change the gradient by up to a quarter, or by 0.04 × 10²¹ V/m² where it is small.", "Where the asymmetry is near 1, Vzz's sign and axis say little."]}, "run_times": {"this_property": ["r²SCAN single point with electric field gradients (10 atoms, 2,352 k-points): 2.2 min on 4 vCPUs (Intel Xeon).", "r²SCAN single point with electric field gradients on a coarser k-mesh as a check (10 atoms, 1,152 k-points): 88 s on 4 vCPUs (Intel Xeon).", "r²SCAN single point (10 atoms, 576 k-points): 37 s on 4 vCPUs (AMD EPYC).", "Together these used 17 vCPU-minutes."]}}